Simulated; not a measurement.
{"formula": "Mn3Co", "space_group": "P4/mmm", "property": "plasma frequency and Fermi velocity", "method": {"name": "r²SCAN", "program": "The DFT code and BoltzTraP2 26.3.1", "known_error": "In our tests on 28 metals, its plasma frequencies missed the measured ones by 13% in the median and were mostly too high, most of all in the magnets Fe and FeSn, at 1.7 and 2.6 times the measured."}, "notes": ["BoltzTraP2 interpolated the bands from 360 irreducible k-points. The sums over the Fermi surface are at 300 K, without spin–orbit coupling. The plasma frequency is Drude's, unscreened. All electrons are taken to have one mean free path λ, which isn't calculated. Correlations that make electrons heavier are left out.", "These are the figures of the magnetic order that is given, and can change much with that order.", "The remaining notes are on the crystal's structure and ground state.", "r²SCAN puts the magnetic metals Cr, Fe and Co too low in energy beside many of their compounds, so one that has been made can seem unstable, most of all where that element is among its competing phases.", "r²SCAN can give a metal moments that are too large, or that the real one lacks, and can choose the wrong order.", "r²SCAN's large moments on Mn made several metals' volumes over 5% too large in our tests."], "caution": "The crystal's structure or ground state is in some doubt; see the notes after the results.", "structure": {"cell": {"a": 4.049, "c": 3.153}, "sites": [["Mn", "1a", 0, 0, 0], ["Mn", "2e", 0, 0.5, 0.5], ["Co", "1c", 0.5, 0.5, 0]], "relaxed_in": "r²SCAN", "starting_structure": "a calculated one from the Alexandria database"}, "values": {"plasma_frequency_eV": 3.67, "rms_fermi_velocity_1e5_m_per_s": 3.17, "resistivity_times_mean_free_path_1e-16_ohm_m2": 12.4, "lowest_plasma_frequency_eV": 3.55, "highest_plasma_frequency_eV": 3.73, "resistivity_times_mean_free_path_along_best_axis_1e-16_ohm_m2": 12.3, "resistivity_times_mean_free_path_along_worst_axis_1e-16_ohm_m2": 12.8, "spin_polarisation_of_current_percent": 28}, "ground_state": {"method": "r²SCAN", "program": "dft", "energy_above_hull_meV_per_atom": 73, "magnetic_order": "ferrimagnetic"}, "notes_on_the_results": {"notes": ["The plasma frequency is 3.73 eV in the ab plane and 3.55 along c, with a root mean square of 3.67.", "The resistivity times λ is 12.3 × 10⁻¹⁶ Ω m² in the ab plane and 12.8 along c, with a harmonic mean of 12.4.", "The mean plasma frequency is 2.94 eV for the majority spin and 2.21 eV for the minority spin, which add in squares. In these sums the two spins have 0.36 and 0.30 states per eV and atom, with root-mean-square velocities of 3.45 and 2.81 × 10⁵ m/s. With one relaxation time, the current's spin polarisation is 28%, in favour of the majority spin.", "The remaining notes are on the crystal's structure and ground state.", "The crystal's relaxation moved far from the starting structure.", "The crystal's relaxation began in space group Pmm2 with 4 atoms in the primitive cell, and ended within 0.03 Å of the higher symmetry of space group P4/mmm.", "Another structure of this formula, one from the Materials Project in space group Cmcm, lies 9 meV per atom below the crystal."]}, "run_times": {"this_property": ["r²SCAN single point with band energies (4 atoms, 3,960 k-points, bands at 140 k-points, spin-polarised): 34 s on 4 vCPUs (AMD EPYC).", "r²SCAN single point with band energies, 2 runs (4 atoms, 3,960 k-points, spin-polarised): 17 s (bands at 360 k-points) and 19 s (bands at 320 k-points) on 16 vCPUs (AMD EPYC).", "BoltzTraP2, band interpolation and Boltzmann transport, 2 runs (4 atoms, 10 bands): 7 s (360 irreducible k-points) and 8 s (140 irreducible k-points) on 4 vCPUs (AMD EPYC).", "Together these used 13 vCPU-minutes."]}}